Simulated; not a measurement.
{"formula": "LiAcOI2", "space_group": "P4/nmm", "property": "refractive index and optical absorption", "method": {"name": "r²SCAN with spin–orbit coupling, by independent particles, with the shift that would give HSE06's gap without the coupling, and without excitons, local fields or phonons", "program": "dft", "known_error": "In our tests it missed 15 measured gaps of compounds of Tl, Pb or Bi by 0.4 eV on average, mostly too low, and eight refractive indices were 4% too high."}, "notes": ["Each transition is smeared by 0.1 eV, which limits how well an onset is placed.", "The remaining notes are on the crystal's structure and ground state.", "The gap in r²SCAN+rVV10 is typically 20 to 30% too narrow, by our tests.", "With spin–orbit coupling a gap in r²SCAN+rVV10 is usually too narrow, so it needn't be nearer the real one than the gap without."], "caution": "The crystal's structure or ground state is in some doubt; see the notes after the results.", "values": {"refractive_index_at_long_wavelengths": 2.04, "electronic_permittivity": 4.17, "refractive_index_at_589_nm": 2.1, "refractive_index_at_589_nm_by_polarisation": {"across c": 2.11, "along c": 2.08}, "birefringence_at_long_wavelengths": 0.032, "birefringence_at_589_nm": 0.034, "abbe_number": 27, "onset_of_direct_absorption_at_1_per_μm_eV": 4.79, "onset_above_band_gap_eV": 0.85, "onset_of_direct_absorption_at_10_per_μm_eV": 5.24, "direct_absorption_at_589_nm_per_μm": 0, "efficiency_of_an_ideal_solar_cell_0.5_μm_thick_by_direct_absorption_percent": 0.0}, "structure": {"origin_choice": 2, "cell": {"a": 4.279, "c": 15.14}, "sites": [["Li", "2c", 0.25, 0.25, 0.4153], ["Ac", "2c", 0.25, 0.25, 0.9173], ["O", "2a", 0.75, 0.25, 0], ["I", "2c", 0.25, 0.25, 0.205], ["I", "2c", 0.25, 0.25, 0.6023]], "relaxed_in": "r²SCAN+rVV10", "starting_structure": "a calculated one from the Alexandria database"}, "ground_state": {"method": "r²SCAN+rVV10", "program": "dft", "energy_above_hull_meV_per_atom": 10, "magnetic_order": "none"}, "notes_on_the_results": {"notes": ["Every transition is moved up by 0.49 eV, which without the coupling would make the least direct gap 4.26 eV, as in HSE06. The coupling narrows r²SCAN's least direct gap by 0.31 eV, to 3.46 eV, which the shift makes 3.95 eV. It narrows r²SCAN's band gap by 0.28 eV, and the same change turns the 4.22 eV in HSE06 into 3.94 eV.", "Direct absorption that is under 1 per μm, but can still matter in a thick piece, begins at the least direct gap of 3.95 eV.", "The polarisations' onsets lie close together: their spread, from where one reaches 1 per μm to where all do, is 0.04 eV.", "Up to 11 eV, the mean ε₂, smoothed by 0.1 eV, has a peak of 8.7 at 8.1 eV.", "Without the coupling, by the same functional and shift, absorption would reach 1 per μm at 5.09 eV, which is 0.87 eV above its band gap of 4.22 eV; the index at 589 nm would be 2.09; the Abbe number would be 27.5; a film's efficiency would be 0.0%.", "The onsets share the error of HSE06's gap. In our tests on crystals other than halides to which it gave 4 to 6 eV, HSE06 missed 14 measured band gaps by 0.4 eV on average, nearly always too narrow, and 28 edges of absorption by as much, either way.", "The remaining notes are on the crystal's structure and ground state.", "The crystal's strongest bonds, judged by their lengths, formed layers before its relaxation, and now form a three-dimensional network."]}, "run_times": {"this_property": ["r²SCAN single point, 2 runs (10 atoms): 14 s (32 k-points) and 34 s (144 k-points) on 4 vCPUs (Intel Xeon).", "r²SCAN single point with band energies, 2 runs (10 atoms, 32 k-points): 19 s (bands at 10 k-points) and 25 s (bands at 43 k-points) on 4 vCPUs (Intel Xeon).", "HSE06 single point with band energies (10 atoms, 18 k-points, bands at 4 k-points): 16 s on 16 vCPUs (Intel Xeon).", "r²SCAN+SOC single point with band energies (10 atoms, 32 k-points, with a search for the band edges over many further k-points): 2.7 min on 16 vCPUs (Intel Xeon).", "r²SCAN+SOC single point with independent-particle optics (10 atoms, 98 k-points, 6,272-point k-mesh for the optics, 148 empty bands): 75 min on 32 vCPUs (Intel Xeon).", "r²SCAN single point with independent-particle optics (10 atoms, 98 k-points, 6,272-point k-mesh for the optics, 74 empty bands): 8.9 min on 16 vCPUs (Intel Xeon).", "r²SCAN single point with independent-particle optics (10 atoms, 64 k-points, 74 empty bands, k·p interpolation between the k-points): 7.0 min on 4 vCPUs (Intel Xeon).", "Together these used 44 vCPU-hours."]}}